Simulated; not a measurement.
{"formula": "TiTa3Nb4", "space_group": "P4/mmm", "property": "plasma frequency and Fermi velocity", "method": {"name": "r²SCAN", "program": "The DFT code and BoltzTraP2 26.3.1", "known_error": "In our tests on 28 metals, its plasma frequencies missed the measured ones by 13% in the median and were mostly too high, most of all in the magnets Fe and FeSn, at 1.7 and 2.6 times the measured."}, "notes": ["BoltzTraP2 interpolated the bands from 356 irreducible k-points. The sums over the Fermi surface are at 300 K, without spin–orbit coupling. The plasma frequency is Drude's, unscreened. All electrons are taken to have one mean free path λ, which isn't calculated. Correlations that make electrons heavier are left out.", "These are the figures of the magnetic order that is given, and can change much with that order.", "The remaining notes are on the crystal's structure and ground state.", "r²SCAN can give a metal moments that are too large, or that the real one lacks, and can choose the wrong order."], "structure": {"cell": {"a": 4.671, "c": 6.588}, "sites": [["Ti", "1a", 0, 0, 0], ["Ta", "1b", 0, 0, 0.5], ["Ta", "1c", 0.5, 0.5, 0], ["Ta", "1d", 0.5, 0.5, 0.5], ["Nb", "4i", 0, 0.5, 0.2518]], "relaxed_in": "r²SCAN", "starting_structure": "a calculated one from the Alexandria database"}, "values": {"plasma_frequency_eV": 7.15, "rms_fermi_velocity_1e5_m_per_s": 4.87, "resistivity_times_mean_free_path_1e-16_ohm_m2": 5.06, "lowest_plasma_frequency_eV": 7.07, "highest_plasma_frequency_eV": 7.3, "resistivity_times_mean_free_path_along_best_axis_1e-16_ohm_m2": 5.01, "resistivity_times_mean_free_path_along_worst_axis_1e-16_ohm_m2": 5.08, "spin_polarisation_of_current_percent": 13}, "ground_state": {"method": "r²SCAN", "program": "dft", "energy_above_hull_meV_per_atom": 33, "magnetic_order": "ferromagnetic"}, "notes_on_the_results": {"notes": ["The plasma frequency is 7.07 eV in the ab plane and 7.30 along c, with a root mean square of 7.15.", "The resistivity times λ is 5.08 × 10⁻¹⁶ Ω m² in the ab plane and 5.01 along c, with a harmonic mean of 5.06.", "The mean plasma frequency is 5.38 eV for the majority spin and 4.70 eV for the minority spin, which add in squares. In these sums the two spins have 0.72 and 0.76 states per eV and atom, with root-mean-square velocities of 5.25 and 4.47 × 10⁵ m/s. With one relaxation time, the current's spin polarisation is 13%, in favour of the majority spin."]}, "run_times": {"this_property": ["r²SCAN single point with band energies, 5 runs (8 atoms, 768 k-points, spin-polarised): from 16 s (bands at 60 k-points) to 24 s (bands at 320 k-points) on 16 vCPUs (AMD EPYC), summing to 99 s.", "BoltzTraP2, band interpolation and Boltzmann transport, 3 runs (8 atoms, 20 bands): from 16 s (356 irreducible k-points) to 17 s (144 irreducible k-points) on 4 vCPUs (AMD EPYC), summing to 50 s.", "Together these used 30 vCPU-minutes."]}}